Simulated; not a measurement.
{"formula": "SrGeTeO6", "space_group": "P-31c", "property": "infrared spectrum", "method": {"name": "r²SCAN, from the harmonic vibrations at Γ and the Born charges", "program": "dft", "known_error": "In our tests of r²SCAN on 200 measured infrared and Raman lines of 41 crystals, half of the frequencies were within 1.6% and nine in ten within 7%, soft ones worst, but no intensity was compared with a measurement."}, "notes": ["By symmetry, the optical modes are 3A1g + 8Eg, seen in Raman spectra alone; 5A2u + 9Eu, seen in infrared spectra alone; and 4A1u + 5A2g, seen in neither.", "Only a few kinds of bond are examined in naming a mode's motion, so it may also stretch others.", "The lines are at their harmonic, transverse frequencies. Stability away from Γ wasn't calculated. Intensities are areas, averaged over directions and for a mole of the formula as it's written. A relative one has the largest as 100, and is null where symmetry forbids the line. Brackets give the direction of the field that is absorbed. Only the main shares of the kinetic energy are given.", "The values leave out spin–orbit coupling.", "The remaining notes are on the crystal's structure and ground state.", "The gap in r²SCAN is typically 20 to 30% too narrow, by our tests."], "structure": {"cell": {"a": 5.079, "c": 10.883}, "sites": [["Sr", "2b", 0, 0, 0], ["Ge", "2c", "1/3", "2/3", 0.25], ["Te", "2d", "2/3", "1/3", 0.25], ["O", "12i", 0.0041, 0.3823, 0.1511]], "relaxed_in": "r²SCAN", "starting_structure": "a calculated one from the Alexandria database"}, "values": {"infrared_active_lines": 14, "strongest_line_cm-1": 527, "its_intensity_km_per_mol": 2174, "total_intensity_km_per_mol": 5324, "highest_polar_longitudinal_frequency_cm-1": 740, "lines": [{"frequency_cm-1": 66, "symmetry": "Eg", "relative_intensity": null, "raman_active": true, "kinetic_energy": "Te 43%, O 32%, Ge 25%"}, {"frequency_cm-1": 105, "symmetry": "A2g", "relative_intensity": null, "raman_active": false, "kinetic_energy": "Te 44%, O 33%, Ge 23%"}, {"frequency_cm-1": 109, "symmetry": "Eu (⊥ c)", "relative_intensity": 0, "raman_active": false, "kinetic_energy": "Sr 99%"}, {"frequency_cm-1": 126, "symmetry": "Eu (⊥ c)", "relative_intensity": 7, "raman_active": false, "kinetic_energy": "Sr 77%"}, {"frequency_cm-1": 153, "symmetry": "A2u (∥ c)", "relative_intensity": 7, "raman_active": false, "kinetic_energy": "Sr 67%, O 25%"}, {"frequency_cm-1": 177, "symmetry": "A2g", "relative_intensity": null, "raman_active": false, "kinetic_energy": "Ge 57%, Te 38%"}, {"frequency_cm-1": 180, "symmetry": "A2u (∥ c)", "relative_intensity": 0, "raman_active": false, "kinetic_energy": "Ge 54%, Te 41%"}, {"frequency_cm-1": 194, "symmetry": "A1u", "relative_intensity": null, "raman_active": false, "kinetic_energy": "Sr 98%"}, {"frequency_cm-1": 223, "symmetry": "Eu (⊥ c)", "relative_intensity": 0, "raman_active": false, "kinetic_energy": "O 99%"}, {"frequency_cm-1": 234, "symmetry": "Eg", "relative_intensity": null, "raman_active": true, "kinetic_energy": "O 99%"}, {"frequency_cm-1": 298, "symmetry": "A2u (∥ c)", "relative_intensity": 0, "raman_active": false, "kinetic_energy": "O 82%"}, {"frequency_cm-1": 299, "symmetry": "A2g", "relative_intensity": null, "raman_active": false, "kinetic_energy": "O 93%"}, {"frequency_cm-1": 316, "symmetry": "A1u", "relative_intensity": null, "raman_active": false, "kinetic_energy": "O 99%"}, {"frequency_cm-1": 321, "symmetry": "Eu (⊥ c)", "relative_intensity": 53, "raman_active": false, "kinetic_energy": "O 81%"}, {"frequency_cm-1": 326, "symmetry": "A1g", "relative_intensity": null, "raman_active": true, "kinetic_energy": "O 100%"}, {"frequency_cm-1": 328, "symmetry": "Eg", "relative_intensity": null, "raman_active": true, "kinetic_energy": "O 81%"}, {"frequency_cm-1": 352, "symmetry": "Eu (⊥ c)", "relative_intensity": 2, "raman_active": false, "kinetic_energy": "Ge 58%, Te 35%"}, {"frequency_cm-1": 353, "symmetry": "Eg", "relative_intensity": null, "raman_active": true, "kinetic_energy": "Ge 56%, Te 36%"}, {"frequency_cm-1": 455, "symmetry": "Eu (⊥ c)", "relative_intensity": 23, "raman_active": false, "kinetic_energy": "O 95%", "motion": "stretches Ge–O"}, {"frequency_cm-1": 463, "symmetry": "Eg", "relative_intensity": null, "raman_active": true, "kinetic_energy": "O 96%", "motion": "stretches Ge–O"}, {"frequency_cm-1": 527, "symmetry": "Eu (⊥ c)", "relative_intensity": 100, "raman_active": false, "kinetic_energy": "O 89%", "motion": "stretches Ge–O and Te–O"}, {"frequency_cm-1": 532, "symmetry": "Eg", "relative_intensity": null, "raman_active": true, "kinetic_energy": "O 89%", "motion": "stretches Ge–O and Te–O"}, {"frequency_cm-1": 572, "symmetry": "A2u (∥ c)", "relative_intensity": 21, "raman_active": false, "kinetic_energy": "O 80%, Ge 15%", "motion": "stretches Ge–O"}, {"frequency_cm-1": 597, "symmetry": "Eu (⊥ c)", "relative_intensity": 0, "raman_active": false, "kinetic_energy": "O 100%", "motion": "stretches Te–O"}, {"frequency_cm-1": 599, "symmetry": "A2g", "relative_intensity": null, "raman_active": false, "kinetic_energy": "O 92%", "motion": "stretches Ge–O"}, {"frequency_cm-1": 604, "symmetry": "Eg", "relative_intensity": null, "raman_active": true, "kinetic_energy": "O 99%", "motion": "stretches Te–O"}, {"frequency_cm-1": 657, "symmetry": "A1g", "relative_intensity": null, "raman_active": true, "kinetic_energy": "O 100%", "motion": "stretches Ge–O"}, {"frequency_cm-1": 659, "symmetry": "A1u", "relative_intensity": null, "raman_active": false, "kinetic_energy": "O 100%", "motion": "stretches Ge–O"}, {"frequency_cm-1": 662, "symmetry": "A2u (∥ c)", "relative_intensity": 22, "raman_active": false, "kinetic_energy": "O 84%", "motion": "stretches Te–O"}, {"frequency_cm-1": 707, "symmetry": "Eu (⊥ c)", "relative_intensity": 7, "raman_active": false, "kinetic_energy": "O 96%", "motion": "stretches Te–O"}, {"frequency_cm-1": 712, "symmetry": "Eg", "relative_intensity": null, "raman_active": true, "kinetic_energy": "O 96%", "motion": "stretches Te–O"}, {"frequency_cm-1": 715, "symmetry": "A1g", "relative_intensity": null, "raman_active": true, "kinetic_energy": "O 100%", "motion": "stretches Te–O"}, {"frequency_cm-1": 716, "symmetry": "A1u", "relative_intensity": null, "raman_active": false, "kinetic_energy": "O 99%", "motion": "stretches Te–O"}, {"frequency_cm-1": 739, "symmetry": "A2g", "relative_intensity": null, "raman_active": false, "kinetic_energy": "O 77%, Te 16%", "motion": "stretches Te–O"}]}, "ground_state": {"method": "r²SCAN", "program": "dft", "energy_above_hull_meV_per_atom": 0, "magnetic_order": "none"}, "notes_on_the_results": {"notes": ["The Born charges, as means over directions and each element's atoms, are 2.67 for Sr, 3.70 for Ge, 4.62 for Te and −1.83 for O. A line's dipole needn't follow from the mean Born charges, since their principal values run from 2.31 to 4.40 for Ge, from 3.32 to 5.27 for Te and from −2.42 to −1.16 for O."]}, "run_times": {"this_property": ["r²SCAN DFPT Γ-point phonons, permittivity and Born charges with their ground state (18 atoms, 48 k-points, further k-points of its own for the field's response): 67 s on 16 vCPUs (Intel Xeon)."]}}